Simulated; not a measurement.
{"formula": "RuAsTe", "space_group": "P2_1/c", "property": "lattice thermal conductivity", "of": {"temperature_K": 300}, "method": {"name": "the phonons' Boltzmann equation with three-phonon, four-phonon and isotope scattering, and wave-like tunnelling between branches, on forces from r²SCAN", "program": "The DFT code, phono3py 4.13 and FourPhonon 1.3, with our own scripts for the force constants", "known_error": "In our test of r²SCAN near 300 K on 44 crystals that are bonded in three dimensions, it lay typically 13% above single crystals' measured values and 50% above polycrystals', and one in ten was off by a factor of 2."}, "notes": ["The crystal is taken as perfectly ordered, and any mixing of its elements on one kind of site, as in a solid solution, would usually lower the conductivity, and greatly if their masses differ widely.", "The conductivity is a mean over directions, for the perfect lattice as it is at 0 K, whether or not that survives to this temperature.", "The force constants were fitted to the forces in 118 randomly displaced supercells, with Born charges found by perturbation theory with r²SCAN.", "The strongest bonds set the cubic forces' share, which says little of a loosely held atom.", "The carriers' medians are weighted by the heat that each mode carries, and that of the free path needn't be the product of the other two. These medians follow whichever modes still carry the heat, so more scattering can raise them.", "Branches are counted from the lowest at each wavevector.", "The phonons' mesh has 729 wavevectors, and a listed mode's share of the heat is that of all its equivalent wavevectors together. The modes nearest Γ also stand for the longer waves that the mesh misses, so their shares, and those of the lowest frequencies, depend on the mesh.", "The grains' walls are taken to scatter every phonon. The values by axis within one grain have the bulk crystal's tunnelling.", "Wavevectors q are in the reciprocal axes of the conventional cell.", "The values leave out spin–orbit coupling."], "caution": "The crystal's structure or ground state is in some doubt; see the notes after the results.", "values": {"conductivity_W_per_m_K": 22, "conductivity_by_axis_W_per_m_K": {"a": 21, "b": 23, "c": 24}, "principal_conductivities_W_per_m_K": [20, 23, 24], "isotopically_pure_conductivity_W_per_m_K": 24, "conductivity_in_100_nm_grains_W_per_m_K": 11, "conductivity_by_axis_within_one_100_nm_grain_W_per_m_K": {"a": 11, "b": 12, "c": 12}, "frequency_below_which_heat_is_carried_in_100_nm_grains_cm-1": {"50%": 98, "90%": 179}, "percent_of_heat_by_the_lowest_three_branches_in_100_nm_grains": 53, "lattice_thermal_diffusivity_mm2_per_s": 12, "isochoric_heat_capacity_MJ_per_m3_K": 1.93, "heat_carriers": {"median_free_path_nm": 83, "median_speed_km_per_s": 2.8, "median_lifetime_ps": 29, "percent_of_heat_capacity_that_carries_half_the_heat": 2.6}, "frequency_below_which_heat_is_carried_cm-1": {"50%": 78, "90%": 162}, "percent_of_heat_by_frequency_cm-1": {"0 to 20": 6, "20 to 40": 15, "40 to 60": 15, "60 to 80": 16, "80 to 100": 17, "100 to 120": 10, "120 to 140": 7, "140 to 160": 4, "160 to 180": 5, "180 to 200": 3, "over 200": 3}, "percent_of_heat_by_branch": {"1": 29, "2": 20, "3": 21, "4": 4, "5": 4, "6": 3, "7 to 36": 19}, "modes_that_carry_the_most_heat": [{"branch": 3, "at": "q = (1/9, 0, −1/9)", "equivalent_wavevectors": 2, "frequency_cm-1": 37, "speed_km_per_s": 5.2, "lifetime_ps": 130, "percent_of_heat": 1.4}, {"branch": 1, "at": "q = (0, 1/9, 0)", "equivalent_wavevectors": 2, "frequency_cm-1": 17, "speed_km_per_s": 2.9, "lifetime_ps": 450, "percent_of_heat": 1.4}, {"branch": 1, "at": "q = (0, 0, 1/9)", "equivalent_wavevectors": 2, "frequency_cm-1": 19, "speed_km_per_s": 3.1, "lifetime_ps": 370, "percent_of_heat": 1.4}, {"branch": 1, "at": "q = (1/9, 0, 0)", "equivalent_wavevectors": 2, "frequency_cm-1": 18, "speed_km_per_s": 2.9, "lifetime_ps": 400, "percent_of_heat": 1.3}, {"branch": 3, "at": "q = (0, 0, 1/9)", "equivalent_wavevectors": 2, "frequency_cm-1": 35, "speed_km_per_s": 5.5, "lifetime_ps": 110, "percent_of_heat": 1.3}, {"branch": 3, "at": "q = (1/9, 0, 0)", "equivalent_wavevectors": 2, "frequency_cm-1": 34, "speed_km_per_s": 5.3, "lifetime_ps": 95, "percent_of_heat": 1.1}, {"branch": 3, "at": "q = (0, 1/9, 1/9)", "equivalent_wavevectors": 4, "frequency_cm-1": 47, "speed_km_per_s": 5.5, "lifetime_ps": 51, "percent_of_heat": 1.0}, {"branch": 3, "at": "q = (1/9, 1/9, 0)", "equivalent_wavevectors": 4, "frequency_cm-1": 46, "speed_km_per_s": 5.3, "lifetime_ps": 52, "percent_of_heat": 1.0}], "heat_capacity_weighted_anharmonic_linewidth_percent_of_frequency": 0.2, "cubic_forces_at_classical_thermal_displacements_percent_of_harmonic": 11, "four_phonon_percent_of_heat_carrying_phonons_scattering": 3, "tunnelling_percent_of_conductivity": 0}, "structure": {"cell": {"a": 6.396, "b": 6.327, "c": 6.439, "beta": 113.39}, "sites": [["Ru", "4e", 0.215, 0.009, 0.2056], ["As", "4e", 0.1462, 0.1436, 0.8309], ["Te", "4e", 0.344, 0.6247, 0.134]], "relaxed_in": "r²SCAN", "starting_structure": "a calculated one from the Materials Project"}, "ground_state": {"method": "r²SCAN", "program": "dft", "energy_above_hull_meV_per_atom": 0, "magnetic_order": "none"}, "notes_on_the_results": {"notes": ["The direction of the lowest principal value lies 13° from the normal to b and c.", "The conductivity would be 4% higher without four-phonon scattering, and 2% lower in the relaxation-time approximation.", "Our own correction for the longest sound waves, which phono3py's mesh samples poorly, gives 9% of the conductivity.", "By the fitted force constants, the lowest optical mode at Γ is 100 cm⁻¹, with 60% of its kinetic energy on Te, 28% on As and 12% on Ru; and the lowest mode of the waves that double the cell, at q = (1/2, 0, 0), is 66 cm⁻¹, moving the atoms mostly along c, with 40% of its kinetic energy on Te, 30% on As and 30% on Ru.", "A separate calculation of its harmonic spectrum, by frozen waves, found no imaginary mode at its own wavevectors.", "The remaining notes are on the crystal's structure and ground state.", "Without spin–orbit coupling, a narrow gap in r²SCAN of a compound of Sb, Te, Hg or Tl can be too wide as well as too narrow."]}, "run_times": {"this_property": ["Drawing of randomly displaced supercells: 2 s on 4 vCPUs (Intel Xeon).", "r²SCAN single point, 104 runs: from 12 s (48 atoms, 6 k-points) to 51 s (60 atoms, 16 k-points) on 16 vCPUs (AMD EPYC), summing to 38 min.", "r²SCAN single point, 18 runs (36 atoms): from 28 s (2×2×2 k-mesh) to 43 s (9 k-points) on 4 vCPUs (AMD EPYC), summing to 11 min.", "r²SCAN DFPT permittivity and Born charges with their ground state (12 atoms, 96 k-points, further k-points of its own for the field's response): 57 s on 16 vCPUs (AMD EPYC).", "phono3py and FourPhonon, phonon Boltzmann transport with three-phonon scattering and randomly sampled four-phonon processes, after a fit of force constants to given forces (12 atoms, 729 three-phonon q-points): 5.8 min on 16 vCPUs (AMD EPYC).", "Together these used 13 vCPU-hours."]}}